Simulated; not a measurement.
{"formula": "Ca2Pd2Zn3", "space_group": "C2/m", "property": "relaxed structure and formation energy", "method": {"name": "r²SCAN", "program": "dft", "known_error": "On alloys and other crystals with few anions or none in our tests, it missed measured formation enthalpies by 0.05 eV per atom and volumes by 1.5% on average. Its competing phases and elements may have used any of our builds. Put on one zero, their energies agreed within 0.13 meV per atom in nine of ten, but about one magnetic run in fifty ended in another state."}, "notes": ["A learned potential took the relaxation's first steps, and DFT finished it. No distortion of lower symmetry was looked for, except any that an order of spins or orbitals brings, so the crystal may be unstable against one.", "The hull is built from a list of measured and predicted phases of these elements, in the same method. Most of those were relaxed by a learned potential and then loosely by DFT, which in a few left the potential's cell as it was.", "In our tests the cohesive energies of 22 transition metals missed by 0.4 eV per atom on average, and a compound carries its elements' errors in proportion.", "The states at the Fermi level are averaged over about 0.1 eV.", "A label such as Zn1 counts that element's sites, in the structure's order.", "The formation energy is relative to fcc Ca, fcc Pd (ferromagnetic in r²SCAN, unlike the real metal; the moments lower that metal by about 10 meV per Pd atom) and hcp Zn.", "Our list of phases has no other structure of this formula, so none was compared."], "values": {"formation_energy_eV_per_atom": -0.57, "energy_above_hull_meV_per_atom": 12, "cohesive_energy_eV_per_atom": 2.97, "band_gap_eV": 0.0, "states_at_fermi_level_per_eV_per_atom": 0.44, "unenhanced_sommerfeld_coefficient_mJ_per_K2_per_mol_of_atoms": 1.04, "density_g_per_cm3": 5.92, "volume_Å3_per_atom": 19.59, "magnetic_order": "none", "dimensions_of_bonding": 3, "is_polar": false, "nearest_neighbours_Å": {"Pd–Zn": 2.57, "Ca–Pd": 2.89}, "neighbours": {"Ca": "4 Pd (1 at 2.89, 2 at 3.06 and 1 at 3.13 Å), 8 Zn at 3.09 to 3.38 Å and 3 Ca (1 at 3.66 and 2 at 3.77 Å)", "Pd": "5 Zn (2 at 2.57 and 3 at 2.62 Å), 4 Ca (1 at 2.89, 2 at 3.06 and 1 at 3.13 Å) and 1 Pd at 3.02 Å", "Zn1": "4 Pd at 2.57 Å, 2 Zn at 2.82 Å and 6 Ca (4 at 3.33 and 2 at 3.36 Å) [distorted icosahedron]", "Zn2": "3 Pd at 2.62 Å, 3 Zn (1 at 2.82 and 2 at 2.84 Å) and 5 Ca (1 at 3.09, 2 at 3.15 and 2 at 3.38 Å)"}, "lowest_mixture_of_other_formulas": [{"formula": "CaPdZn", "space_group": "Pnma", "share_of_atoms": 0.571, "formation_energy_eV_per_atom": -0.642, "structure_is_from": "the Materials Project"}, {"formula": "CaPd2Zn3", "space_group": "P6/mmm", "share_of_atoms": 0.286, "formation_energy_eV_per_atom": -0.596, "structure_is_by_analogy": true}, {"formula": "CaZn2", "space_group": "Imma", "share_of_atoms": 0.143, "formation_energy_eV_per_atom": -0.318, "structure_is_from": "the Materials Project"}], "energy_above_that_mixture_meV_per_atom": 12}, "structure": {"cell": {"a": 10.24, "b": 4.149, "c": 7.108, "beta": 114.74}, "sites": [["Ca", "4i", 0.3606, 0, 0.234], ["Pd", "4i", 0.367, 0, 0.7975], ["Zn", "2a", 0, 0, 0], ["Zn", "4i", 0.146, 0, 0.4358]], "relaxed_in": "r²SCAN", "before_relaxation": {"source": "a calculated one from the Alexandria database", "space_group": "C2/m", "cell": {"a": 10.26, "b": 4.223, "c": 7.093, "beta": 113.99}, "sites": [["Ca", "4i", 0.3587, 0, 0.2321], ["Pd", "4i", 0.3654, 0, 0.7966], ["Zn", "2a", 0, 0, 0], ["Zn", "4i", 0.1403, 0, 0.4371]]}}, "notes_on_the_results": {"notes": ["The relaxed crystal is itself among the listed phases, one from Alexandria.", "No lower state came from starting with parallel spins."]}, "run_times": {"relaxation_and_ground_state": ["The learned potential PET-MAD, first guess at the structure, which DFT may not use (7 atoms): 14 s on 4 vCPUs (AMD EPYC).", "r²SCAN single point, 4 runs (7 atoms): from 11 s (240 k-points, light settings) to 23 s (72 k-points, spin-polarised) on 4 vCPUs, summing to 71 s.", "r²SCAN single point (7 atoms, 735 k-points): 10 s on 16 vCPUs (AMD EPYC).", "r²SCAN relaxation, 2 runs (7 atoms): 14 s (288 k-points, 6 steps) and 18 s (735 k-points, 4 steps) on 16 vCPUs (AMD EPYC).", "r²SCAN single point with band energies (7 atoms, 384 k-points, bands at 424 k-points): 12 s on 16 vCPUs (AMD EPYC).", "Together these used 20 vCPU-minutes."]}}